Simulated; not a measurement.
{"formula": "Sb6O5F8", "space_group": "P1", "property": "Mössbauer parameters", "of": {"nucleus": "121Sb"}, "method": {"name": "r²SCAN+rVV10", "program": "dft", "known_error": "In our tests its isomer shifts missed 16 measured ones by 0.5 mm/s on average, and its quadrupole couplings missed 83 measured ones of various elements, three of them Sb's, by 10% in the median."}, "notes": ["The parameters are for atoms at rest. Velocities are for the γ ray of 37.13 keV. The coupling is eQVzz, for the ground level's tabulated quadrupole moment Q of −543 mb (Stone, IAEA, INDC(NDS)-0833, 2021). A site's number counts its element's sites in the structure's order.", "The isomer shift is against InSb, from the density at the nucleus by a straight line that is fitted to the measured shifts of 16 sites. In our tests that line put InSb itself at +0.47 mm/s, and not at zero. How well it ranks similar crystals hasn't been tested.", "Spin–orbit coupling is left out, which can move the gradients at and beside Sb. In our tests it moved some heavy elements' by next to nothing, and Bi's in Bi₂Se₃ by over half.", "The remaining notes are on the crystal's structure and ground state.", "The gap in r²SCAN+rVV10 is typically 20 to 30% too narrow, by our tests."], "caution": "The crystal's structure or ground state is in some doubt; see the notes after the results.", "structure": {"cell": {"a": 4.159, "b": 5.947, "c": 13.111, "alpha": 83.32, "beta": 86.01, "gamma": 87.27}, "sites": [["Sb", "1a", 0, 0, 0], ["Sb", "1a", 0.0395, 1.0532, 0.2966], ["Sb", "1a", 0.4581, 0.4065, 0.8203], ["Sb", "1a", 0.5528, 0.3713, 0.142], ["Sb", "1a", 0.5599, 0.5384, 0.4972], ["Sb", "1a", 0.9662, 0.9947, 0.6958], ["O", "1a", 0.0618, 0.2623, 0.1582], ["O", "1a", 0.1014, 0.2141, 0.8782], ["O", "1a", 0.5921, 0.195, 0.722], ["O", "1a", 0.5546, 0.0978, 0.2433], ["O", "1a", 0.6017, 0.1884, 0.0221], ["F", "1a", 0.0708, 0.7775, 0.2305], ["F", "1a", 0.1358, 0.5195, 0.719], ["F", "1a", 0.0448, 0.5969, 0.4645], ["F", "1a", 0.5324, 0.8489, 0.4355], ["F", "1a", 0.6546, 0.8001, 0.6428], ["F", "1a", 0.588, 0.4421, 0.3608], ["F", "1a", 0.745, 0.8418, 0.9067], ["F", "1a", 1.0288, 0.1523, 0.5576]], "relaxed_in": "r²SCAN+rVV10", "starting_structure": "a calculated one from the Alexandria database"}, "values": {"sites": {"Sb1": {"isomer_shift_mm_per_s": -4.45, "quadrupole_coupling_mm_per_s": 18.18, "Vzz_1e21_V_per_m2": -41.5, "asymmetry": 0.49, "Vzz_axis": "at 45° to its shortest bond (to O)"}, "Sb2": {"isomer_shift_mm_per_s": -5.69, "quadrupole_coupling_mm_per_s": 14.44, "Vzz_1e21_V_per_m2": -32.9, "asymmetry": 0.14, "Vzz_axis": "at 50° to its shortest bond (to F)"}, "Sb3": {"isomer_shift_mm_per_s": -4.28, "quadrupole_coupling_mm_per_s": 18.09, "Vzz_1e21_V_per_m2": -41.3, "asymmetry": 0.48, "Vzz_axis": "at 41° to its shortest bond (to O)"}, "Sb4": {"isomer_shift_mm_per_s": -3.56, "quadrupole_coupling_mm_per_s": 18.66, "Vzz_1e21_V_per_m2": -42.6, "asymmetry": 0.17, "Vzz_axis": "at 32° to its shortest bond (to O)"}, "Sb5": {"isomer_shift_mm_per_s": -6.44, "quadrupole_coupling_mm_per_s": 16.94, "Vzz_1e21_V_per_m2": -38.6, "asymmetry": 0.31, "Vzz_axis": "at 40° to its shortest bond (to F)"}, "Sb6": {"isomer_shift_mm_per_s": -5.79, "quadrupole_coupling_mm_per_s": 16.97, "Vzz_1e21_V_per_m2": -38.7, "asymmetry": 0.31, "Vzz_axis": "at 36° to its shortest bond (to O)"}}, "mean_isomer_shift_mm_per_s": -5.04}, "ground_state": {"method": "r²SCAN+rVV10", "program": "dft", "energy_above_hull_meV_per_atom": 56, "magnetic_order": "none"}, "notes_on_the_results": {"notes": ["By Löwdin's projections, Sb1's valence shell holds 1.74 s and 1.77 p electrons, of which the p orbital along the axis of Vzz holds 0.81 electrons, and the two across it 0.48 each on average; Sb3's valence shell holds 1.73 s and 1.76 p electrons, of which the p orbital along the axis of Vzz holds 0.81 electrons, and the two across it 0.48 each on average; Sb4's valence shell holds 1.69 s and 1.89 p electrons, of which the p orbital along the axis of Vzz holds 0.88 electrons, and the two across it 0.50 each on average. These counts move charge from anions to cations, so they compare only between sites with like neighbours, and to about 0.03 electron. In our tests such counts followed large changes of a gradient, but not always those of about 10%. In a few test crystals an s electron was worth about −19 mm/s of shift, and a p electron +1.", "The remaining notes are on the crystal's structure and ground state.", "The crystal's relaxation moved far from the starting structure.", "Started from a learned potential's guess instead, DFT relaxes the crystal into another form, with space group P1 and 16.87 Å³ per atom, which is 11 meV per atom lower.", "Another structure of this formula, one from the Materials Project in space group P2_1/c, lies 21 meV per atom below the crystal."]}, "run_times": {"this_property": ["r²SCAN+rVV10 single point with electric field gradients (19 atoms, 140 k-points): 26 s on 16 vCPUs (AMD EPYC).", "r²SCAN+rVV10 single point (19 atoms, 140 k-points): 40 s on 16 vCPUs (AMD EPYC).", "Together these used 18 vCPU-minutes."]}}